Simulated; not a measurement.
{"molecule": "TaF5(CO)", "what": "How carbonylpentafluorotantalum ionises, takes up an electron and breaks into ions, in the gas", "formula": "CF5OTa", "ligands": {"CO": "carbonyl"}, "about": "Each species is calculated as one molecule in vacuum, in its lowest form found. Molecules are chosen to fill series, and some have never been made.", "series": ["The ions of TaF5L (L neutral), in the gas", "Ions by the loss of F from TaF5L (L neutral), in the gas", "Ions by the loss of L from TaF5L (L neutral), in the gas"], "method": {"program": "PySCF 2.15.1, with density fitting. Our own code converges most of its orbitals, by direct minimisation, moves the atoms, and does some of its sums in a faster order.", "structures": "Relaxed in ωB97X-D3(BJ) and def2-TZVP (def2-SVP on C and H past 12 atoms), with core potentials beyond Kr, and with diffuse s and p functions for an anion. Differences of its forces gave the harmonic vibrations. Hirshfeld's charges and spins rest on spherical, spin-restricted Hartree–Fock atoms in their ground configurations, with fractional fillings.", "search": "A neutral's shapes, conformers and spins were searched with the learned potential OrbMol-v2, and then with DFT. Each ion was relaxed in its likely spins, first in def2-SVP, from the neutral's structure, from forms that the potential proposed and, with up to 8 atoms, from stretched and bent ones. It's the lowest form that any start reached, even if its bonds changed. Other isomers weren't searched for, and may lie lower.", "energies": "Differences of single points on those structures, with all electrons and scalar relativity (X2C), in x2c-TZVPPall with diffuse s, p and d functions (on H, x2c-TZVPall with a diffuse s). Each electronic state is the lowest found in ωB97X-D3(BJ), and the other methods start from it. Open shells are unrestricted, and so is a singlet where that was found to lower it. The main method is ωB97M-V, whose VV10 term is added after convergence, and B2GP-PLYP is a double hybrid. Each species has the spin that is lowest in ωB97M-V, unless all three other functionals put another lower. PBE0, and r²SCAN more so, tend to spread a hole or an extra electron too widely, which makes such ions too stable. An anion counts only if it holds its electron, in ωB97M-V and at its own structure, since the energy of one that doesn't depends on the basis.", "shared_terms": "Every method's value includes the same spin–orbit shift, from two-component X2C with Boettger's screening, in a split-valence basis, with 30% exact and 70% non-collinear Slater exchange, whose spin part is scaled where a transition metal's spin would otherwise change. In tests that scaling itself lowered a state by up to 0.14 eV (2% of an ionisation energy), and which states had it isn't recorded. The shift can also miss much of a degenerate level's lowering, which matters most in small radicals of heavy metals. Adiabatic values and thresholds are for 0 K, with the same unscaled zero-point energies. Vertical ones have none. An affinity is positive where the anion lies below the neutral.", "neutrals_whose_search_was_refined_in_PBE0-D3(BJ)_in_dft": ["TaF5(CO)", "TaF5", "CO"]}, "checks_against_measurements": ["On 24 measured vertical ionisation energies of transition metals' compounds (d⁰ and d¹⁰ halides and oxides, metallocenes and two carbonyls), ωB97M-V is off by a mean of 0.22 eV (2.3%), which passes the limit of 5% that was set beforehand, as do its trends. It had no case like this one, so this counts as unchecked.", "On 23 measured adiabatic ionisation energies of transition metals' compounds (small oxides, carbonyls, Cp compounds and three monofluorides), ωB97M-V is off by a mean of 0.22 eV (2.9%), which passes the limit of 5% that was set beforehand, as do its trends. It had no case like this one, so this counts as unchecked.", "On 36 measured adiabatic electron affinities of transition metals' compounds (mostly oxides and carbonyls, with only two halides), ωB97M-V is off by a mean of 0.20 eV (9.8%), which passes the limit of 12% that was set beforehand, as do its trends. It had no case like this one, so this counts as unchecked.", "On 14 measured vertical detachment energies (two thirds of them of metal halides' closed-shell anions), ωB97M-V is off by a mean of 0.13 eV (2.7%), but that is too few to judge. It gave no value for 1 more. Its mean signed error is -2.0%, and its largest is 0.22 eV. Its differences between related molecules are 17% off, and 5 of the 5 that are clearly not zero have the right sign. The other methods' mean errors are PBE0-D3(BJ) 11.1% on 14, r²SCAN-D4 15.0% on 14, B2GP-PLYP-D3(BJ) 5.4% on 14, CCSD(T) 1.2% on 14.", "On 16 measured thresholds of dissociative ionisation (of halomethanes, three hydrides and three carbonyls), ωB97M-V is off by a mean of 0.25 eV (2.1%), which passes the limit of 3% that was set beforehand, as do its trends. It had no case like this one, so this counts as unchecked.", "Vertical affinities and the other thresholds have no check of their own."], "check_of_the_search": "120 of these molecules, of up to 25 atoms, were drawn at random and calculated again from other starts, with twice the search. Of 63 main-group ones, 59 kept their ionisation energies and adiabatic affinity within 0.05 eV (about 0.5% of an ionisation energy), and in 1 a value changed by over 0.2 eV or only one search found the ion. Of 57 with a transition metal, 54 kept their ionisation energies and adiabatic affinity within 0.05 eV (about 0.5% of an ionisation energy), and in none a value changed by over 0.2 eV or only one search found the ion.", "check_in_a_second_code": "Psi4 1.11 repeated ωB97M-V's single points for 56 small molecules drawn at random, from its own first guess and with no search for the electronic state. Of 99 adiabatic ionisation energies and affinities, 88 agree within 0.02 eV (about 0.2% of an ionisation energy, or 1% of an affinity), and 9 differ by over 0.1 eV. In 8 of those Psi4's total energies are the higher, as they would be if it stopped in a higher state. The median difference is 0.3 meV. ", "doubts": ["Some of these results are doubtful; see the notes after them."], "ionisation": {"vertical_ionisation_energy": {"eV": {"ωB97M-V": 14.39, "PBE0-D3(BJ)": 13.83, "r²SCAN-D4": 13.24, "B2GP-PLYP-D3(BJ)": 14.17}, "agreement": "They agree on its sign, and span 1.15 eV (8% of ωB97M-V's).", "of_which_eV": {"spin–orbit": 0.0}}, "adiabatic_ionisation_energy": {"the_ion_is": "rearranged", "eV": {"ωB97M-V": 11.52, "PBE0-D3(BJ)": 11.08, "r²SCAN-D4": 11.06, "B2GP-PLYP-D3(BJ)": 11.52}, "agreement": "They agree on its sign, and span 0.46 eV (4% of ωB97M-V's).", "of_which_eV": {"zero-point": 0.03, "spin–orbit": -0.03}}, "the_ion's_relaxation_from_the_neutral's_structure_in_ωB97M-V_eV": -2.88, "the_orbital_that_is_emptied_in_ωB97M-V": {"percent_on": {"F 2p": 100}, "rms_radius_Å": 2.0, "without_that_electron_it_is_a": "doublet"}, "notes": ["TaF5(CO)⁺ has 1 stretched or broken Ta–F bond (4.45 Å), 1 new Ta–O contact at a bonding distance (2.27 Å) and 1 new F–C contact at a bonding distance (1.27 Å).", "A spectrum is unlikely to show the adiabatic value, since that form is so unlike the neutral, and a barrier may lie between them.", "In the search's def2-SVP, the lowest form with the neutral's bonds is a doublet 1.7 eV higher, which may not be a minimum."]}, "attachment": {"vertical_electron_affinity": {"eV": {"ωB97M-V": 0.47, "PBE0-D3(BJ)": 0.71, "r²SCAN-D4": 0.73, "B2GP-PLYP-D3(BJ)": 0.26}, "agreement": "They agree on its sign, and span 0.47 eV (100% of ωB97M-V's).", "of_which_eV": {"spin–orbit": 0.09}}, "adiabatic_electron_affinity": {"eV": {"ωB97M-V": 1.71, "PBE0-D3(BJ)": 1.91, "r²SCAN-D4": 1.94, "B2GP-PLYP-D3(BJ)": 1.69}, "agreement": "They agree on its sign, and span 0.25 eV (15% of ωB97M-V's).", "of_which_eV": {"zero-point": 0.03, "spin–orbit": -0.01}}, "anion's_vertical_detachment_energy": {"eV": {"ωB97M-V": 2.87, "PBE0-D3(BJ)": 3.03, "r²SCAN-D4": 2.93, "B2GP-PLYP-D3(BJ)": 2.75}, "agreement": "They agree on its sign, and span 0.28 eV (10% of ωB97M-V's).", "of_which_eV": {"spin–orbit": 0.01}}, "the_ion's_relaxation_from_the_neutral's_structure_in_ωB97M-V_eV": -1.32, "the_extra_electron's_orbital_in_the_relaxed_anion_in_ωB97M-V": {"percent_on": {"Ta 5d": 34, "C 2p": 29, "O 2p": 17, "F 2p": 13, "beyond the free atoms' filled and partly filled shells": 7}, "rms_radius_Å": 1.7, "without_that_electron_it_is_a": "singlet"}}, "breaking": {"a_threshold_is": "The least energy that an electron has to bring, for two parts at rest in their lowest forms. An ion can appear later than that, since no barrier or rate of breaking is calculated, and attachment happens only at the molecule's resonances, which aren't calculated either. A negative threshold means that the step gives out energy. To break a bond into neutrals or an ion pair, an electron usually has to excite the molecule first, which can take several eV more than the energy given. Only the breaks that are listed were calculated, and another, such as one within a ligand or the loss of H2 or HX, may need less.", "breaks": [{"parts": [{"species": "TaF4(CO)", "name": "carbonyltetrafluorotantalum", "spins": {"TaF4(CO)": "doublet", "TaF4(CO)⁺": "singlet", "TaF4(CO)⁻": "triplet"}, "in_ωB97M-V_eV": {"adiabatic ionisation energy": 7.27, "adiabatic electron affinity": 2.2}}, {"species": "F", "name": "fluorine atom", "spins": {"F": "doublet", "F⁺": "triplet", "F⁻": "singlet"}, "in_ωB97M-V_eV": {"adiabatic ionisation energy": 17.43, "adiabatic electron affinity": 3.34}}], "thresholds": [{"bond dissociation energy at 0 K": "TaF5(CO) → TaF4(CO) + F", "eV": {"ωB97M-V": 5.98, "PBE0-D3(BJ)": 5.66, "r²SCAN-D4": 5.8, "B2GP-PLYP-D3(BJ)": 6.02}, "agreement": "They agree on its sign, and span 0.36 eV (6% of ωB97M-V's).", "of_which_eV": {"zero-point": -0.08, "spin–orbit": -0.01}}, {"dissociative ionisation": "e⁻ + TaF5(CO) → TaF4(CO)⁺ + F + 2 e⁻", "eV": {"ωB97M-V": 13.24, "PBE0-D3(BJ)": 13.07, "r²SCAN-D4": 13.23, "B2GP-PLYP-D3(BJ)": 13.21}, "agreement": "They agree on its sign, and span 0.17 eV (1% of ωB97M-V's).", "of_which_eV": {"zero-point": -0.04, "spin–orbit": -0.03}, "dissociation_energy_of_TaF5(CO)⁺_into_these_in_ωB97M-V_eV": 1.73}, {"dissociative ionisation": "e⁻ + TaF5(CO) → TaF4(CO) + F⁺ + 2 e⁻", "eV": {"ωB97M-V": 23.41, "PBE0-D3(BJ)": 23.09, "r²SCAN-D4": 23.33, "B2GP-PLYP-D3(BJ)": 23.39}, "agreement": "They agree on its sign, and span 0.32 eV (1% of ωB97M-V's).", "of_which_eV": {"zero-point": -0.08, "spin–orbit": -0.01}, "dissociation_energy_of_TaF5(CO)⁺_into_these_in_ωB97M-V_eV": 11.89}, {"dissociative attachment": "e⁻ + TaF5(CO) → TaF4(CO)⁻ + F", "eV": {"ωB97M-V": 3.77, "PBE0-D3(BJ)": 3.32, "r²SCAN-D4": 3.47, "B2GP-PLYP-D3(BJ)": 3.76}, "agreement": "They agree on its sign, and span 0.45 eV (12% of ωB97M-V's).", "of_which_eV": {"zero-point": -0.1, "spin–orbit": -0.01}, "dissociation_energy_of_TaF5(CO)⁻_into_these_in_ωB97M-V_eV": 5.49}, {"dissociative attachment": "e⁻ + TaF5(CO) → TaF4(CO) + F⁻", "eV": {"ωB97M-V": 2.64, "PBE0-D3(BJ)": 2.44, "r²SCAN-D4": 2.52, "B2GP-PLYP-D3(BJ)": 2.66}, "agreement": "They agree on its sign, and span 0.22 eV (8% of ωB97M-V's).", "of_which_eV": {"zero-point": -0.08, "spin–orbit": -0.01}, "dissociation_energy_of_TaF5(CO)⁻_into_these_in_ωB97M-V_eV": 4.36}, {"ion pair": "e⁻ + TaF5(CO) → TaF4(CO)⁺ + F⁻ + e⁻", "eV": {"ωB97M-V": 9.91, "PBE0-D3(BJ)": 9.85, "r²SCAN-D4": 9.94, "B2GP-PLYP-D3(BJ)": 9.85}, "agreement": "They agree on its sign, and span 0.09 eV (1% of ωB97M-V's).", "of_which_eV": {"zero-point": -0.04, "spin–orbit": -0.03}}]}, {"parts": [{"species": "TaF5", "name": "tantalum pentafluoride", "spins": {"TaF5": "singlet", "TaF5⁺": "doublet", "TaF5⁻": "doublet"}, "in_ωB97M-V_eV": {"adiabatic ionisation energy": 13.36, "adiabatic electron affinity": 1.2}}, {"species": "CO", "name": "carbon monoxide", "spins": {"CO": "singlet", "CO⁺": "doublet"}, "in_ωB97M-V_eV": {"adiabatic ionisation energy": 14.21}, "notes": ["No form of CO⁻ was found that holds its electron and lies less than 1 eV above CO, in ωB97X-D3(BJ) and without zero-point energy."]}], "thresholds": [{"bond dissociation energy at 0 K": "TaF5(CO) → TaF5 + CO", "eV": {"ωB97M-V": 0.38, "PBE0-D3(BJ)": 0.39, "r²SCAN-D4": 0.41, "B2GP-PLYP-D3(BJ)": 0.44}, "agreement": "They agree on its sign, and span 0.06 eV (16% of ωB97M-V's).", "of_which_eV": {"zero-point": -0.06, "spin–orbit": -0.01}}, {"dissociative ionisation": "e⁻ + TaF5(CO) → TaF5⁺ + CO + 2 e⁻", "eV": {"ωB97M-V": 13.74, "PBE0-D3(BJ)": 13.65, "r²SCAN-D4": 13.73, "B2GP-PLYP-D3(BJ)": 13.82}, "agreement": "They agree on its sign, and span 0.17 eV (1% of ωB97M-V's).", "of_which_eV": {"zero-point": -0.09, "spin–orbit": -0.04}, "dissociation_energy_of_TaF5(CO)⁺_into_these_in_ωB97M-V_eV": 2.23}, {"dissociative ionisation": "e⁻ + TaF5(CO) → TaF5 + CO⁺ + 2 e⁻", "eV": {"ωB97M-V": 14.6, "PBE0-D3(BJ)": 14.36, "r²SCAN-D4": 14.24, "B2GP-PLYP-D3(BJ)": 14.47}, "agreement": "They agree on its sign, and span 0.36 eV (2% of ωB97M-V's).", "of_which_eV": {"zero-point": -0.06, "spin–orbit": -0.01}, "dissociation_energy_of_TaF5(CO)⁺_into_these_in_ωB97M-V_eV": 3.08}, {"dissociative attachment": "e⁻ + TaF5(CO) → TaF5⁻ + CO", "eV": {"ωB97M-V": -0.81, "PBE0-D3(BJ)": -0.72, "r²SCAN-D4": -0.63, "B2GP-PLYP-D3(BJ)": -0.66}, "agreement": "They agree on its sign, and span 0.18 eV (22% of ωB97M-V's).", "of_which_eV": {"zero-point": -0.12, "spin–orbit": 0.01}, "dissociation_energy_of_TaF5(CO)⁻_into_these_in_ωB97M-V_eV": 0.9}, {"ion pair": "e⁻ + TaF5(CO) → TaF5⁻ + CO⁺ + e⁻", "eV": {"ωB97M-V": 13.4, "PBE0-D3(BJ)": 13.26, "r²SCAN-D4": 13.21, "B2GP-PLYP-D3(BJ)": 13.36}, "agreement": "They agree on its sign, and span 0.19 eV (1% of ωB97M-V's).", "of_which_eV": {"zero-point": -0.11, "spin–orbit": 0.01}}]}], "notes": ["In ωB97M-V the lowest dissociative ionisation here is e⁻ + TaF5(CO) → TaF4(CO)⁺ + F + 2 e⁻, at 13.24 eV. It's the lowest in the other methods too.", "In ωB97M-V the lowest dissociative attachment here is e⁻ + TaF5(CO) → TaF5⁻ + CO, at -0.81 eV. It's the lowest in the other methods too."]}, "structures": [{"species": "TaF5(CO)", "spin": "singlet", "in_ωB97X-D3(BJ)": {"parts": [{"part": "Ta", "count": 1, "Hirshfeld_charge_e": 0.9}, {"part": "F", "count": 1, "distances_Å": {"Ta–F": 1.843}, "Hirshfeld_charge_e": -0.18}, {"part": "F", "count": 4, "distances_Å": {"Ta–F": 1.881}, "Hirshfeld_charge_e": -0.23}, {"part": "CO", "count": 1, "distances_Å": {"Ta–C": 2.516}, "Hirshfeld_charge_e": 0.2}], "angles_degrees": {"C–Ta–F": [79, 180], "F–Ta–F": [88, 101, 158]}, "zero_point_energy_eV": 0.507, "harmonic_wavenumbers_cm⁻¹": "74 76 104 190 193 194 226 227 230 302 331 332 628 658 658 699 731 2327", "atoms_Å": "Ta 0.000 0.000 0.000; F 0.114 1.109 -1.468; F -1.448 -1.098 -0.486; F -1.188 0.965 1.094; F 1.143 -1.403 -0.514; F 1.405 0.663 1.061; C -0.144 -1.509 2.008; O -0.199 -2.177 2.901"}}, {"species": "TaF5(CO)⁺", "spin": "doublet", "⟨S²⟩_in_ωB97M-V": 0.75, "starts_relaxed": {"by the learned potential": 18, "by DFT": 9}, "in_ωB97X-D3(BJ)": {"parts": [{"part": "Ta", "count": 1, "Hirshfeld_charge_e": 1.2, "Hirshfeld_spin": 0.01}, {"part": "F", "count": 4, "distances_Å": {"Ta–F": 1.819}, "Hirshfeld_charge_e": -0.13, "Hirshfeld_spin": 0.0}, {"part": "F", "count": 1, "distances_Å": {"Ta–F": 4.447}, "Hirshfeld_charge_e": 0.08, "Hirshfeld_spin": 0.14}, {"part": "CO", "count": 1, "distances_Å": {"Ta–C": 3.285}, "Hirshfeld_charge_e": 0.23, "Hirshfeld_spin": 0.84}], "angles_degrees": {"C–Ta–F": [8, 68, 87, 167], "F–Ta–F": [76, 83, 84, 99, 117, 118, 175]}, "zero_point_energy_eV": 0.542, "harmonic_wavenumbers_cm⁻¹": "56 61 97 140 145 198 199 207 225 250 252 713 752 762 766 791 1295 1827", "atoms_Å": "Ta 0.000 0.000 0.000; F -0.276 1.026 -1.477; F 1.136 -3.065 -3.014; F -1.167 -1.369 0.301; F 1.712 -0.224 0.572; F -0.587 1.147 1.272; C 0.516 -2.504 -2.063; O 0.742 -1.425 -1.599"}}, {"species": "TaF5(CO)⁻", "spin": "doublet", "⟨S²⟩_in_ωB97M-V": 0.75, "starts_relaxed": {"by the learned potential": 18, "by DFT": 7}, "in_ωB97X-D3(BJ)": {"parts": [{"part": "Ta", "count": 1, "Hirshfeld_charge_e": 0.65, "Hirshfeld_spin": 0.37}, {"part": "F", "count": 1, "distances_Å": {"Ta–F": 1.925}, "Hirshfeld_charge_e": -0.3, "Hirshfeld_spin": 0.01}, {"part": "F", "count": 2, "distances_Å": {"Ta–F": 1.947}, "Hirshfeld_charge_e": -0.32, "Hirshfeld_spin": 0.05}, {"part": "F", "count": 2, "distances_Å": {"Ta–F": 1.915}, "Hirshfeld_charge_e": -0.27, "Hirshfeld_spin": 0.01}, {"part": "CO", "count": 1, "distances_Å": {"Ta–C": 2.188}, "Hirshfeld_charge_e": -0.18, "Hirshfeld_spin": 0.51}], "angles_degrees": {"C–Ta–F": [81, 95, 180], "F–Ta–F": [85, 91, 99, 161, 170]}, "zero_point_energy_eV": 0.477, "harmonic_wavenumbers_cm⁻¹": "74 81 129 160 197 220 232 232 267 370 380 427 542 561 589 592 628 2008", "atoms_Å": "Ta 0.000 0.000 0.000; F 0.576 1.290 -1.308; F -1.722 0.096 -0.903; F -0.616 1.197 1.361; F 0.432 -1.610 -0.942; F 1.820 0.120 0.682; C -0.660 -1.466 1.484; O -1.015 -2.243 2.264"}}], "notes_on_the_results": {"doubts": ["ωB97M-V probably spreads the hole over the fluorines too widely. For 112 smaller fluorides where r²SCAN is similarly low, its vertical ionisation energy was a median 0.31 eV (2%) below CCSD(T)'s, and mostly 0.1 to 0.5 eV."]}, "run_times": ["ωB97X-D3(BJ) relaxations of a neutral species, with its vibrations, and its single points in four functionals and with spin–orbit coupling, and its ions at that structure, its Hartree–Fock orbitals and its dipole in small fields, in PySCF, 3 runs (6 to 8 atoms): 746 to 1,226 s each on 8 vCPUs (AMD EPYC, Intel Xeon).", "search over the ions' shapes, conformers and spins, with the learned potential OrbMol-v2, 3 runs (6 to 8 atoms): 24 to 46 s each on 4 vCPUs (AMD EPYC).", "ωB97X-D3(BJ) relaxations of a cation, with its vibrations, and its single points in four functionals and with spin–orbit coupling, in PySCF, 3 runs (6 to 8 atoms): 692 to 1,258 s each on 8 vCPUs (AMD EPYC, Intel Xeon).", "ωB97X-D3(BJ) relaxations of an anion, with its vibrations, and its single points in four functionals and with spin–orbit coupling, in PySCF, 3 runs (6 to 8 atoms): 844 to 2,805 s each on 8 vCPUs (AMD EPYC, Intel Xeon).", "search over shapes, conformers and spins, with the learned potential OrbMol-v2 (7 atoms): 24 s on 4 vCPUs (AMD EPYC).", "ωB97X-D3(BJ) relaxations of a neutral species, with its vibrations, and its single points in four functionals and with spin–orbit coupling, and its ions at that structure, its Hartree–Fock orbitals and its dipole in small fields, in PySCF, 2 runs (1 to 2 atoms): 14 to 21 s each on 4 vCPUs (AMD EPYC).", "ωB97X-D3(BJ) relaxations of a cation, with its vibrations, and its single points in four functionals and with spin–orbit coupling, in PySCF, 2 runs (1 to 2 atoms): 10 to 26 s each on 4 vCPUs (AMD EPYC).", "ωB97X-D3(BJ) relaxations of an anion, with its vibrations, and its single points in four functionals and with spin–orbit coupling, in PySCF (1 atoms): 13 s on 4 vCPUs (AMD EPYC).", "ωB97X-D3(BJ) relaxations of an anion, in PySCF (2 atoms): 14 s on 4 vCPUs (AMD EPYC)."]}